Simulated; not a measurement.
{"formula": "MnCoSi", "space_group": "Pnma", "property": "dilute substitutional solute", "of": {"solute": "Ta"}, "method": {"name": "r²SCAN supercell, relaxed in a fixed cell and corrected for its strain", "program": "dft", "known_error": "In pure non-magnetic metals, plain r²SCAN missed 22 measured heats of solution by 0.13 eV on average and up to 0.5, 32 changes of volume by 0.6 Å³ and up to 3.8, with transition metals' the worst, and 18 bindings with a vacancy by 0.07 eV and up to 0.2, and all three heats at saturation were 0.3 to 0.7 eV too high; no compound was checked; no magnet was checked in this functional."}, "notes": ["One atom of Ta took the place of one of Mn or Co or Si in a ferromagnetic supercell of 72 atoms that repeats every 9.6 Å, and the atoms were relaxed in the fixed cell. Each of three unlike sites was calculated.", "The remaining notes are on the crystal's structure and ground state.", "r²SCAN can give a metal moments that are too large, or that the real one lacks, and can choose the wrong order.", "r²SCAN's large moments on Mn made several metals' volumes over 5% too large in our tests."], "values": {"replaces": "Mn", "heat_of_solution_from_its_element_eV": -0.36, "chemical_potential_of_the_replaced_atom_for_that_heat_from_its_element_eV": -0.43, "heat_of_solution_at_saturation_eV": 0.71, "change_of_volume_Å3_per_solute_atom": 6.2, "solute_moment_μB": 0.1}, "structure": {"cell": {"a": 5.764, "b": 3.705, "c": 6.743}, "sites": [["Mn", "4c", 0.0165, 0.25, 0.1872], ["Co", "4c", 0.1615, 0.25, 0.5581], ["Si", "4c", 0.2757, 0.25, 0.8784]], "relaxed_in": "r²SCAN", "starting_structure": "a measured one from the Crystallography Open Database"}, "ground_state": {"method": "r²SCAN", "program": "dft", "energy_above_hull_meV_per_atom": 0, "magnetic_order": "ferromagnetic"}, "notes_on_the_results": {"notes": ["Its heat of solution on Mn is −0.36 eV, counted from bcc Ta (space group Im-3m), so dissolving it gives off heat. That is for the growth of the host that favours the solute most, with a chemical potential, counted from the element at 0 K, of −0.43 eV for Mn, in equilibrium with solid CoSi from the Materials Project. The heat would be 2.11 eV on Co and 2.45 eV on Si, in the growth that favours each. So those differences needn't be site preferences. The Ta prefers the site of Mn to that of Co by 2.56 eV where the host is grown poorest in Mn, the site of Mn to that of Co by 2.47 eV where it is poorest in Co, and the site of Mn to that of Co by 2.43 eV where it is poorest in Si. At saturation the heat on Mn is 0.71 eV, with chemical potentials, counted from the elements at 0 K, of −0.93 eV for Ta and −0.29 eV for Mn, in equilibrium with solid TaCoSi from the Materials Project. The higher the heat at saturation, the less dissolves.", "With the Ta on Mn, relaxing moves the nearest atoms: 5 Si by 0.05 Å outwards; 6 Co by 0.02 Å outwards on average; 2 Mn by 0.03 Å outwards. The Ta stays on the site, and as nearest neighbours has 5 Si at 2.60 Å, 6 Co at 2.65 to 2.79 Å and 2 Mn at 3.04 Å. By the cell's stress and the host's bulk modulus, each atom of Ta would swell the crystal by 6.2 Å³, or 52% of a mean atom's volume. For the fixed cell's strain, 0.02 eV has been taken off its energy there. The Ta has a moment of 0.15 μB, along the host's. It changes the crystal's net moment by −2.13 μB.", "On Co the Ta would change the volume by +10.7 Å³, has a moment of 0.39 μB against the host's, and has 4 Si at 2.45 to 2.51 Å, 6 Mn at 2.64 to 2.75 Å and 2 Co at 2.74 Å. On Si it would change the volume by +8.2 Å³, has a moment of 0.34 μB against the host's, and has 4 Co at 2.35 to 2.51 Å and 5 Mn at 2.57 to 2.79 Å.", "No site between the atoms was calculated. Each cell was relaxed again after the Ta had been pushed 0.3 Å off its place, so that no symmetry could hold it. That gained no more than 0.02 eV. A lower form may still have been missed. Zero-point motion and the entropy of vibrations are left out."]}, "run_times": {"this_property": ["Choice of a supercell: 2 s on 16 vCPUs (Intel Xeon).", "r²SCAN single point (12 atoms, 1,080 k-points, spin-polarised): 2.1 min on 16 vCPUs (AMD EPYC).", "r²SCAN single point, 11 runs (spin-polarised): from 97 s (72 atoms, 18 k-points) to 14 min (72 atoms, 180 k-points) on 16 vCPUs (AMD EPYC), summing to 54 min.", "r²SCAN relaxation in a fixed cell, 9 runs (72 atoms, 18 k-points, spin-polarised): from 2.4 min (4 steps) to 3.9 min (6 steps) on 16 vCPUs (AMD EPYC), summing to 27 min.", "Together these used 22 vCPU-hours.", "Its runs, timed or not, include those on the perfect crystal, but not any shared ones behind its elements' energies and its competing phases."]}}